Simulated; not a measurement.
{"formula": "Fe3Ga", "space_group": "Fm-3m", "property": "relaxed structure and ground state", "method": {"name": "revPBE+D3", "program": "dft", "in_general": "The crystal is relaxed with density functional theory in a plane-wave PAW code, using revPBE+D3, with spin. That is revPBE, a GGA functional, with the D3(BJ) correction for dispersion forces. DFT starts from a learned potential's guess (PET-MAD or PET-OMat) where that lies near the starting structure, and from the starting structure too where the guess goes far. A few collinear magnetic orders are tried wherever a moment survives, and the relaxation keeps the starting symmetry unless such an order lowers it. All this is at 0 K, for perfectly ordered crystals, without zero-point energy, spin–orbit coupling or a Hubbard U.", "caveats": ["Fe–Ga crystals of this composition are usually body-centred cubic, and only partly ordered. This is their fully ordered form, in Fm-3m, with the same cubic axes."]}, "values": {"volume_Å3_per_atom": 11.5, "density_g_per_cm3": 8.57, "formation_energy_eV_per_atom": -0.143, "band_gap_eV": 0.0, "magnetic_order": "ferromagnetic", "net_spin_moment_μB_per_formula_unit": 5.99, "largest_atomic_spin_moment_μB": 2.41}, "structure": {"cell": {"a": 5.687}, "sites": [["Fe", "4a", 0, 0, 0], ["Fe", "8c", 0.25, 0.25, 0.25], ["Ga", "4b", 0.5, 0.5, 0.5]], "relaxed_in": "revPBE+D3", "starting_structure": "a calculated one from the Materials Project", "before_relaxation": {"space_group": "Fm-3m", "cell": {"a": 5.783}, "sites": [["Fe", "4a", 0, 0, 0], ["Fe", "8c", 0.25, 0.25, 0.25], ["Ga", "4b", 0.5, 0.5, 0.5]]}}, "notes_on_the_results": {"notes": ["Relaxed Fe₃Ga: space group Fm-3m, 4 atoms in the primitive cell, 11.50 Å³ per atom, 8.57 g/cm³", "Neighbours: Fe1 has 8 Fe at 2.46 Å and 6 Ga at 2.84 Å. Fe2 has 10 Fe (4 at 2.46 and 6 at 2.84 Å) and 4 Ga at 2.46 Å. Ga has 14 Fe (8 at 2.46 and 6 at 2.84 Å).", "Formation energy: −0.143 eV per atom, from ferromagnetic bcc Fe (space group Im-3m) and α-Ga (space group Cmce).", "Magnetism: ferromagnetic, with a net moment of 5.99 μB per formula unit (μ₀M = 1.518 T). The moments within atomic spheres, whose radii are about 0.4 of each atom's shortest bond and so grow with it, are Fe1 2.41, Fe2 1.90, Ga −0.07 μB.", "This is the lowest state found from 14 collinear starts. On the structure relaxed from parallel spins, rougher runs with fewer k-points give the states these energies in meV per Fe, by the share of pairs that are opposed: parallel, 0; 1/4 of Fe1–Fe2 at 2.46 Å and half of Fe2–Fe2 at 2.84 Å, +60; 1/4 of Fe1–Fe2 at 2.46 Å and 1/3 of Fe2–Fe2 at 2.84 Å, +71. With each relaxed and with the full k-points, the best other state of this shape lies 54 meV per Fe higher. One opposed order ends in a cell of another shape, which differs from this one by a strain of up to 9%, and lies 49 meV per Fe above this state. That isn't a coupling of the spins, and isn't counted as one. An order that turns over less often, as with two layers up and two down, or unevenly, as with one spin in four, lies closer to parallel spins, at +49 meV per Fe with the full k-points, but isn't counted as the best other state. The list leaves out further states, from +93 up.", "Band gap (revPBE+D3): none, so it is a metal. The density of states at the Fermi level, averaged over about 0.1 eV, is 0.70 per eV per atom. Its spin polarisation is 40%, in favour of the minority spin."]}, "run_times": {"this_calculation": ["revPBE+D3 single point, 15 runs: from 4 s (4 atoms, 9×9×9 k-mesh, light settings) to 28 s (16 atoms, 216 k-points, spin-polarised, light settings) on 4 vCPUs (Intel Xeon), summing to 2.8 min.", "revPBE+D3 single point (16 atoms, 480 k-points, spin-polarised): 20 s on 16 vCPUs (Intel Xeon).", "revPBE+D3 relaxation, 2 runs (4 atoms, spin-polarised, 5 steps): 11 s (9×9×9 k-mesh) and 27 s (17×17×17 k-mesh) on 4 vCPUs (Intel Xeon).", "revPBE+D3 relaxation, 4 runs (spin-polarised): from 6 s (8 atoms, 500 k-points, 6 steps) to 13 s (16 atoms, 210 k-points, 9 steps) on 16 vCPUs (AMD EPYC), summing to 38 s.", "revPBE+D3 single point, 3 runs (spin-polarised, light settings): from 31 s (4 atoms, 9×9×9 k-mesh) to 32 s (8 atoms, 432 k-points) on 4 vCPUs (Intel Xeon), summing to 95 s.", "revPBE+D3 single point with band energies (4 atoms, 17×17×17 k-mesh, bands at 145 k-points, spin-polarised): 13 s on 4 vCPUs (Intel Xeon).", "s-dftd3, D3 dispersion energies at several volumes (4 atoms): 1 s on 4 vCPUs (AMD EPYC).", "Together these used 36 vCPU-minutes."]}}